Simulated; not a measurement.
{"formula": "Cs2ZrSe3", "space_group": "Cmcm", "property": "band gap", "method": {"name": "HSE06, without phonons or spin–orbit coupling, but for the values that name the coupling", "program": "dft", "known_error": "In our tests on 150 semiconductors to which it gave 1 to 4 eV, HSE06 missed the measured gap by 0.3 eV on average, and was up to about 1 eV too narrow in ionic ones."}, "notes": ["Coordinates of k are in the reciprocal axes of the conventional cell."], "structure": {"cell": {"a": 13.004, "b": 9.535, "c": 7.125}, "sites": [["Cs", "8g", 0.1539, 0.1642, 0.25], ["Zr", "4c", 0, 0.5821, 0.25], ["Se", "4c", 0, 0.8426, 0.25], ["Se", "8e", 0.3612, 0, 0]], "relaxed_in": "r²SCAN+rVV10", "starting_structure": "a calculated one from the Materials Project"}, "values": {"band_gap_eV": 2.14, "gap_type": "direct", "valence_top_at": "zone-boundary point k = (1, 0, 0)", "conduction_bottom_at": "zone-boundary point k = (1, 0, 0)", "least_direct_gap_eV": 2.14, "band_gap_with_spin_orbit_eV": 2.12}, "ground_state": {"method": "r²SCAN+rVV10", "program": "dft", "energy_above_hull_meV_per_atom": 0, "band_gap_eV": 1.67, "magnetic_order": "none"}, "notes_on_the_results": {"notes": ["The gap with spin–orbit coupling is HSE06's, less the 0.02 eV that the coupling takes from the gap in r²SCAN on this structure."]}, "run_times": {"this_property": ["HSE06 single point with band energies (12 atoms, 36 k-points, bands at 2 k-points): 24 s on 16 vCPUs (AMD EPYC).", "r²SCAN single point, 2 runs (12 atoms): 5 s (24 k-points) and 11 s (90 k-points) on 4 vCPUs (AMD EPYC).", "r²SCAN single point with band energies, 2 runs (12 atoms, 24 k-points): 7 s (bands at 4 k-points) and 42 s (bands at 58 k-points) on 4 vCPUs.", "r²SCAN+SOC single point with band energies (12 atoms, 24 k-points, with a search for the band edges over many further k-points): 24 s on 16 vCPUs (AMD EPYC).", "Together these used 17 vCPU-minutes.", "Of these, the runs added for a study of the band edges with spin–orbit coupling (methods run: r²SCAN, r²SCAN+SOC) used 11 vCPU-minutes.", "A calculation may also rest on runs that weren't added for it."]}}